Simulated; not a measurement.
{"formula": "AgPSe4", "space_group": "P-1", "property": "Bader charges", "method": {"name": "r²SCAN+rVV10, with Bader's analysis of the density", "program": "our DFT code", "known_error": "In our tests on over 100 crystals, our DFT code's and VASP's mean charges of an element differed by 0.01 e in the median, and by about 0.3 e at most, in perchlorates, where our DFT code's match a calculation with all the electrons."}, "notes": ["A Bader charge is not an oxidation state: in a salt it's usually smaller, and in an alloy it also counts how the atoms share the space.", "Our own script averages the atoms' charges, and gives any maximum of the density on a bond between two like atoms of a non-metal or metalloid to those atoms.", "The remaining notes are on the crystal's structure and ground state.", "r²SCAN+rVV10 puts Cu's and Ag's filled d levels too high, so such a compound's gap is typically 0.6 to 1.1 eV too narrow, and can close."], "caution": "The crystal's structure or ground state is in some doubt; see the notes after the results.", "values": {"mean_charges_e": {"Ag": 0.42, "P": 0.54, "Se": -0.24}, "mean_basin_volumes_Å3": {"Ag": 22.3, "P": 14.9, "Se": 32.5}}, "structure": {"cell": {"a": 6.022, "b": 7.312, "c": 7.989, "alpha": 83.17, "beta": 97.42, "gamma": 80.21}, "sites": [["Ag", "1a", 0, 0, 0], ["Ag", "1h", 0.5, 0.5, 0.5], ["P", "2i", 0.1923, 0.7221, 0.7357], ["Se", "2i", 0.1236, 0.258, 0.1513], ["Se", "2i", 0.1448, 0.7465, 0.4561], ["Se", "2i", 0.3304, 0.9557, 0.8384], ["Se", "2i", 0.4305, 0.4494, 0.8032]], "relaxed_in": "r²SCAN+rVV10", "starting_structure": "a calculated one from the Alexandria database"}, "ground_state": {"method": "r²SCAN+rVV10", "program": "our DFT code", "energy_above_hull_meV_per_atom": 83, "magnetic_order": "none"}, "notes_on_the_results": {"notes": ["The remaining notes are on the crystal's structure and ground state.", "The crystal's relaxation moved far from the starting structure."]}, "run_times": {"this_property": ["Our DFT code, r²SCAN+rVV10 single point with Bader charges (12 atoms, 120 k-points): 23 s on 16 vCPUs (AMD EPYC)."]}}